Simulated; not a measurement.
{"material": "amorphous Al₆₁Ti₂₄Hf₁₅ oxide", "family": "amorphous high-κ oxides", "design": {"base": "Al", "second": "Ti", "second_percent": 24, "third": "Hf", "third_percent": 15, "fourth": null, "fourth_percent": 0, "nitrogen": 0}, "nominal_atomic_percent": {"Al": 22.63, "Hf": 5.57, "O": 62.89, "Ti": 8.91}, "method": "One cell of this glass, which learned potentials quenched from the melt and DFT then relaxed. One cell's values scatter about the glass's. Springs kept the hot anions from pairing. So fast a quench leaves more disorder than a real glass has, and the composition may really crystallise or unmix. VASP then calculated the cells in r²SCAN+rVV10 at one k-point, without spin. A cell counts as relaxed if no force is over 0.15 eV/Å. A learned potential proposes how the ions follow a strain or a field, and directions in which it slides are pinned. That can leave one cell's modulus a fifth too high. The moduli are Voigt's averages, an upper bound. Neighbours are counted within 1.32 times the cation's usual distance to its three nearest anions, and their means are over the cations. The mean bond length averages each kind of bond's median. The formation energy is from the elements' crystals and molecules, whose runs had their own cutoff and k-meshes, with no correction. The electrons' responses are plain r²SCAN's. The spectrum is of independent electrons on a finer mesh, with the empty bands raised by HSE06's shift. Tauc's line is fitted where α is 30,000 to 200,000 per cm, and no gap is given where it ends well below the cells' lowest transitions. The index is at 633 nm, from ε∞ in a finite field, with that spectrum's dispersion.", "check_against_measurements": {"summary": "Against measurements on dense films and bulk glasses of oxides and oxynitrides, this method's mean error, and its root-mean-square error in a change, were: density 1% low and 5% (45 cases); Young's modulus 18% low and 21% (29 cases); index 1% high and 3% (34 cases); dielectric constant κ 3% low and 37% (76 cases); Tauc gap 13% low and 23% (31 cases, and 1 with no value). Over amorphous materials of all sorts, they were 1% high and 2% for 50 bond lengths, and 1% high and 13% for 53 coordination numbers. No formation energy or thermal conductivity was compared.", "properties": {"density": {"bar": "met", "least_change_taken_as_resolved": "12%"}, "Young's modulus": {"bar": "missed, with an error in a change of 21% (23% among films), against a bar of 11% and 64% for predicting no change", "least_change_taken_as_resolved": "26%"}, "refractive index": {"bar": "missed, with an error in a change of 4.1% among films, against a bar of 3.5% and 19% for predicting no change", "least_change_taken_as_resolved": "7%"}, "dielectric constant κ": {"bar": "missed, with an error in a change of 37% (45% among films), against a bar of 15% and 90% for predicting no change", "least_change_taken_as_resolved": "57%"}, "Tauc gap": {"bar": "missed, with an error in a change of 23%, against a bar of 9% and 39% for predicting no change", "least_change_taken_as_resolved": "26%"}, "mean bond length": {"bar": "missed, with an error in a change of 2.7% among films, against a bar of 2% and 22% for predicting no change", "least_change_taken_as_resolved": "4%"}, "mean coordination number": {"bar": "missed, with an error in a change of 13% (15% among films), against a bar of 10% and 69% for predicting no change", "least_change_taken_as_resolved": "17%"}}}, "atoms_in_the_cell": {"Al": 24, "Hf": 5, "O": 64, "Ti": 9}, "density_g_per_cm3": 4.55, "youngs_modulus_gpa": 178.656, "mean_coordination": 5.211, "mean_bond_length_angstrom": 1.908, "formation_energy_ev_per_atom": -3.308, "static_dielectric_constant": 16.194, "refractive_index": 1.962, "tauc_gap_ev": 4.207, "bulk_modulus_gpa": 141.998, "shear_modulus_gpa": 69.23, "electronic_dielectric_constant": 3.723, "hse06_gap_between_levels_at_gamma_ev": 4.183, "failures": [], "structure_from_the_learned_potential": {"cubic_cell_side_angstrom": 10.315, "positions_angstrom": {"Al": [[7.164, 9.666, 2.883], [9.356, 10.009, 5.926], [3.844, 5.324, 2.846], [1.888, 6.72, 4.829], [4.238, 6.391, 5.967], [9.73, 5.341, 6.142], [9.731, 3.172, 10.183], [6.932, 2.722, 8.342], [2.061, 4.224, 7.059], [1.703, 8.154, 1.512], [6.646, 1.013, 5.811], [9.855, 0.082, 1.72], [5.339, 7.917, 1.471], [3.118, 3.845, 9.986], [2.59, 7.942, 7.622], [0.845, 5.575, 2.087], [5.595, 5.458, 8.069], [3.604, 9.239, 10.28], [10.058, 7.77, 3.581], [8.101, 8.689, 10.29], [4.25, 8.456, 4.214], [0.786, 5.915, 9.42], [8.133, 5.738, 9.141], [5.414, 1.396, 0.583]], "Hf": [[6.611, 4.133, 4.965], [5.603, 8.597, 8.108], [1.842, 10.272, 4.985], [7.623, 6.184, 2.527], [4.24, 1.496, 7.539]], "O": [[0.418, 1.705, 9.529], [7.048, 9.921, 4.727], [8.382, 8.393, 6.314], [0.119, 6.514, 5.076], [3.744, 4.887, 1.095], [2.845, 0.553, 6.524], [1.813, 9.557, 0.232], [2.1, 4.676, 3.108], [3.764, 6.666, 4.164], [4.65, 4.064, 3.902], [7.235, 8.222, 1.398], [5.261, 7.993, 5.734], [2.571, 5.619, 6.09], [0.454, 3.987, 1.243], [3.52, 9.2, 8.484], [6.39, 0.706, 1.881], [9.077, 7.335, 9.696], [7.043, 4.442, 8.517], [9.574, 6.157, 2.585], [1.048, 7.3, 8.259], [1.283, 6.566, 0.657], [7.322, 5.55, 0.525], [7.788, 9.255, 8.635], [3.047, 9.539, 3.656], [3.36, 3.136, 6.518], [8.537, 2.33, 8.895], [3.902, 0.552, 0.538], [8.582, 0.506, 2.808], [0.863, 1.208, 1.775], [6.641, 6.855, 8.453], [5.827, 3.015, 1.233], [7.574, 2.218, 4.566], [0.459, 3.91, 6.403], [5.408, 5.15, 6.347], [5.608, 8.626, 3.118], [1.998, 4.688, 8.819], [8.422, 4.255, 5.772], [7.312, 4.185, 3.005], [5.455, 6.175, 2.05], [2.621, 2.72, 1.068], [0.118, 1.14, 5.498], [6.145, 2.569, 6.767], [3.529, 8.028, 1.293], [8.232, 8.076, 3.565], [4.7, 4.504, 9.284], [9.679, 4.806, 9.454], [10.084, 3.082, 3.662], [4.981, 1.473, 4.93], [4.143, 6.903, 7.749], [0.102, 9.147, 4.747], [0.087, 8.789, 2.066], [5.654, 0.01, 7.083], [9.068, 6.22, 7.484], [3.055, 2.214, 9.036], [2.288, 1.899, 3.966], [10.217, 9.702, 7.592], [6.96, 6.186, 4.524], [5.793, 1.668, 9.201], [8.596, 2.581, 1.124], [2.451, 8.183, 5.856], [9.076, 10.166, 0.137], [5.377, 8.726, 10.12], [1.497, 7.17, 3.114], [8.276, 0.883, 6.786]], "Ti": [[9.476, 2.66, 5.228], [2.021, 1.175, 0.148], [3.741, 2.662, 4.734], [5.614, 4.708, 0.645], [7.114, 8.03, 5.08], [1.341, 2.895, 2.522], [9.171, 0.616, 8.67], [9.417, 7.968, 7.945], [7.55, 2.257, 2.434]]}}, "structure_relaxed_by_dft": {"cubic_cell_side_angstrom": 10.301, "positions_angstrom": {"Al": [[7.154, 9.661, 2.889], [9.341, 9.986, 5.905], [3.88, 5.309, 2.818], [1.887, 6.692, 4.819], [4.231, 6.379, 5.947], [9.708, 5.323, 6.143], [9.722, 3.181, 10.154], [6.887, 2.726, 8.36], [2.055, 4.204, 7.043], [1.708, 8.133, 1.504], [6.648, 1.015, 5.811], [9.846, 0.074, 1.711], [5.346, 7.903, 1.48], [3.089, 3.833, 9.97], [2.594, 7.938, 7.613], [0.864, 5.562, 2.076], [5.529, 5.473, 8.058], [3.618, 9.213, 10.274], [10.053, 7.746, 3.573], [8.058, 8.717, 10.265], [4.241, 8.444, 4.217], [0.779, 5.907, 9.396], [8.102, 5.755, 9.151], [5.405, 1.412, 0.608]], "Hf": [[6.59, 4.113, 4.974], [5.616, 8.601, 8.089], [1.841, 10.254, 4.977], [7.624, 6.177, 2.534], [4.218, 1.482, 7.513]], "O": [[0.406, 1.71, 9.491], [7.044, 9.906, 4.729], [8.376, 8.383, 6.305], [0.12, 6.489, 5.072], [3.774, 4.871, 1.064], [2.794, 0.523, 6.557], [1.824, 9.534, 0.223], [2.125, 4.65, 3.081], [3.779, 6.648, 4.147], [4.671, 4.057, 3.888], [7.241, 8.257, 1.419], [5.25, 7.988, 5.745], [2.576, 5.585, 6.064], [0.48, 3.978, 1.222], [3.546, 9.186, 8.477], [6.368, 0.741, 1.925], [9.04, 7.36, 9.671], [6.94, 4.44, 8.669], [9.576, 6.134, 2.579], [1.047, 7.282, 8.231], [1.286, 6.555, 0.642], [7.341, 5.597, 0.551], [7.729, 9.267, 8.613], [3.055, 9.541, 3.639], [3.352, 3.119, 6.507], [8.509, 2.353, 8.866], [3.905, 0.539, 0.565], [8.582, 0.506, 2.807], [0.863, 1.205, 1.749], [6.623, 6.839, 8.431], [5.857, 3.05, 1.188], [7.547, 2.207, 4.569], [0.453, 3.889, 6.388], [5.408, 5.144, 6.342], [5.613, 8.596, 3.136], [1.952, 4.657, 8.799], [8.4, 4.241, 5.787], [7.335, 4.174, 3.02], [5.467, 6.154, 2.029], [2.635, 2.705, 1.071], [0.122, 1.133, 5.471], [6.155, 2.593, 6.763], [3.535, 8.006, 1.302], [8.233, 8.056, 3.576], [4.608, 4.485, 9.209], [9.644, 4.823, 9.457], [10.05, 3.065, 3.644], [4.948, 1.479, 4.963], [4.13, 6.882, 7.737], [0.113, 9.119, 4.743], [0.099, 8.774, 2.065], [5.646, 0.024, 7.056], [9.034, 6.202, 7.487], [3.024, 2.189, 9.027], [2.269, 1.893, 3.965], [10.192, 9.681, 7.577], [6.934, 6.176, 4.531], [5.749, 1.657, 9.195], [8.599, 2.584, 1.106], [2.467, 8.153, 5.839], [9.072, 10.166, 0.127], [5.391, 8.696, 10.117], [1.505, 7.142, 3.11], [8.286, 0.897, 6.758]], "Ti": [[9.447, 2.641, 5.231], [2.053, 1.166, 0.142], [3.725, 2.677, 4.71], [5.636, 4.716, 0.542], [7.1, 7.999, 5.071], [1.318, 2.873, 2.523], [9.193, 0.655, 8.66], [9.399, 7.962, 7.925], [7.572, 2.275, 2.442]]}}, "run_times": ["melt and quench on the learned potential PET-MAD-S 1.6 (with VASP's single points, to correct its pressure), 6 runs (97 to 102 atoms): 4,084 to 8,357 s each on 4 vCPUs (AMD EPYC).", "r²SCAN+rVV10 relaxation in VASP, 6 runs (97 to 102 atoms): 232 to 506 s each on 16 vCPUs (AMD EPYC, Intel Xeon).", "r²SCAN response to a field in VASP, 4 runs (97 to 102 atoms): 499 to 1,028 s each on 16 vCPUs (AMD EPYC, Intel Xeon).", "r²SCAN+rVV10 force constants in VASP, 4 runs (97 to 102 atoms): 454 to 637 s each on 16 vCPUs (AMD EPYC, Intel Xeon).", "r²SCAN+rVV10 elastic constants in VASP, 6 runs (97 to 102 atoms): 626 to 4,300 s each on 16 vCPUs (AMD EPYC, Intel Xeon).", "HSE06 levels in VASP, 4 runs (97 to 102 atoms): 90 to 231 s each on 16 vCPUs (AMD EPYC, Intel Xeon).", "r²SCAN optical spectrum in VASP, 4 runs (97 to 102 atoms): 289 to 439 s each on 16 vCPUs (AMD EPYC, Intel Xeon)."]}